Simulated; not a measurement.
{"formula": "Ca2BiTaO6", "space_group": "R-3", "property": "band gap", "method": {"name": "HSE06, without phonons or spin–orbit coupling, but for the values that name the coupling", "program": "dft", "known_error": "In our tests on 25 oxides of early transition metals to which it gave 2 to 4 eV, HSE06 missed the measured gap, mostly an edge of absorption, by 0.4 eV on average, and was usually too wide."}, "notes": ["The change that spin–orbit coupling makes to the gap is from HSE06 made self-consistent with it.", "Coordinates of k are in the reciprocal axes of the conventional cell."], "structure": {"cell": {"a": 5.867, "c": 14.156}, "sites": [["Ca", "6c", 0, 0, 0.276], ["Bi", "3a", 0, 0, 0], ["Ta", "3b", 0, 0, 0.5], ["O", "18f", 0.0291, 0.2868, 0.5839]], "relaxed_in": "r²SCAN", "starting_structure": "a calculated one from the Alexandria database"}, "values": {"band_gap_eV": 3.43, "gap_type": "direct", "valence_top_at": "zone-boundary point k = (0, 0, 1.5)", "conduction_bottom_at": "zone-boundary point k = (0, 0, 1.5)", "least_direct_gap_eV": 3.43, "band_gap_with_spin_orbit_eV": 2.97, "least_direct_gap_with_spin_orbit_eV": 2.97}, "ground_state": {"method": "r²SCAN", "program": "dft", "energy_above_hull_meV_per_atom": 81, "band_gap_eV": 2.74, "band_gap_with_spin_orbit_eV": 2.31, "magnetic_order": "none"}, "run_times": {"this_property": ["HSE06 single point with band energies, 2 runs (10 atoms): 5 s (3×3×3 k-mesh, bands at 1 k-point) and 33 s (4×4×4 k-mesh, bands at 2 k-points) on 16 vCPUs.", "HSE06+SOC single point with band energies (10 atoms, 3×3×3 k-mesh, bands at 1 k-point): 32 s on 16 vCPUs (Intel Xeon).", "Together these used 19 vCPU-minutes."]}}